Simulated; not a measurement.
{"formula": "C5H9NO3S", "space_group": "P-1", "property": "Bader charges", "method": {"name": "r²SCAN+rVV10, with Bader's analysis of the density", "program": "our DFT code", "known_error": "In our tests on over 100 crystals, our DFT code's and VASP's mean charges of an element differed by 0.01 e in the median, and by about 0.3 e at most, in perchlorates, where our DFT code's match a calculation with all the electrons."}, "notes": ["Sites are numbered by element in the order of the structure's list, and are given only where an element's atoms differ by 0.05 e or more.", "A Bader charge is not an oxidation state: in a salt it's usually smaller, and in an alloy it also counts how the atoms share the space.", "Our own script averages the atoms' charges, and gives any maximum of the density on a bond between two like atoms of a non-metal or metalloid to those atoms.", "The remaining notes are on the crystal's structure and ground state.", "In a crystal of molecules, the gap in r²SCAN+rVV10 was typically 35 to 45% narrower than by G₀W₀ in our tests."], "caution": "The crystal's structure or ground state is in some doubt; see the notes after the results.", "structure": {"cell": {"a": 5.146, "b": 7.613, "c": 9.454, "alpha": 90.3, "beta": 103.07, "gamma": 99.71}, "sites": [["C", "2i", 0.0046, 0.2834, 0.3867], ["C", "2i", 0.0992, 0.7803, 0.9526], ["C", "2i", 0.2652, 0.8205, 0.69], ["C", "2i", 0.316, 0.3211, 0.77], ["C", "2i", 0.3191, 0.348, 0.613], ["H", "2i", 0.0425, 0.1355, 0.0992], ["H", "2i", 0, 0.3584, 0.0582], ["H", "2i", 0.1786, 0.8241, 0.0666], ["H", "2i", 0.1408, 0.3663, 0.7954], ["H", "2i", 0.2855, 0.9478, 0.409], ["H", "2i", 0.3121, 0.1813, 0.7963], ["H", "2i", 0.3246, 0.487, 0.5851], ["H", "2i", 0.4902, 0.3032, 0.5826], ["H", "2i", 0.4986, 0.401, 0.8375], ["O", "2i", 0.0711, 0.2426, 0.5258], ["O", "2i", 0.1389, 0.3947, 0.3295], ["O", "2i", 0.3423, 0.0093, 0.3261], ["N", "2i", 0.4042, 0.9035, 0.6057], ["S", "2i", 0.3946, 0.8137, 0.8761]], "relaxed_in": "r²SCAN+rVV10", "starting_structure": "a measured one from the Crystallography Open Database"}, "values": {"mean_charges_e": {"C": 0.5, "H": 0.12, "O": -1.04, "N": -0.62, "S": 0.18}, "charges_of_unlike_sites_e": {"C1": 1.7, "C2": -0.13, "C3": 0.51, "C4": -0.01, "C5": 0.42, "H1": 0.08, "H2": 0.07, "H3": 0.08, "H4": 0.03, "H5": 0.63, "H6": 0.02, "H7": 0.06, "H8": 0.06, "H9": 0.03, "O1": -1.15, "O2": -1.21, "O3": -0.76}, "mean_basin_volumes_Å3": {"C": 8.2, "H": 5.9, "O": 15.3, "N": 12.0, "S": 24.2}}, "ground_state": {"method": "r²SCAN+rVV10", "program": "our DFT code", "energy_above_hull_meV_per_atom": 286, "magnetic_order": "none"}, "notes_on_the_results": {"notes": ["The remaining notes are on the crystal's structure and ground state.", "The crystal's relaxation moved far from the starting structure.", "Its volume ends 10% smaller and its cell's b ends 8% shorter than in the measured structure from which it began. The calculation leaves out thermal and zero-point expansion.", "Another structure of this formula, a measured one (COD 7210398) in space group P1, made of separate C₅H₉O₃NS molecules whose atoms are bonded differently, lies 152 meV per atom below the crystal."]}, "run_times": {"this_property": ["Our DFT code, r²SCAN+rVV10 single point with Bader charges (38 atoms, 112 k-points): 23 s on 16 vCPUs (AMD EPYC)."]}}